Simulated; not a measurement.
{"formula": "Cs5LiSb2", "space_group": "P6_3/mmc", "property": "Bader charges", "method": {"name": "r²SCAN+rVV10, with Bader's analysis of the density", "program": "our DFT code", "known_error": "In our tests on over 100 crystals, our DFT code's and VASP's mean charges of an element differed by 0.01 e in the median, and by about 0.3 e at most, in perchlorates, where our DFT code's match a calculation with all the electrons."}, "notes": ["A Bader charge is not an oxidation state: in a salt it's usually smaller, and in an alloy it also counts how the atoms share the space.", "Our own script averages the atoms' charges, and gives any maximum of the density on a bond between two like atoms of a non-metal or metalloid to those atoms.", "The values leave out spin–orbit coupling.", "The remaining notes are on the crystal's structure and ground state.", "Without spin–orbit coupling, a narrow gap in r²SCAN+rVV10 of a compound of Sb, Te, Hg or Tl can be too wide as well as too narrow."], "structure": {"cell": {"a": 6.551, "c": 21.31}, "sites": [["Cs", "2c", "1/3", "2/3", 0.25], ["Cs", "4e", 0, 0, 0.1384], ["Cs", "4f", "1/3", "2/3", 0.0532], ["Li", "2d", "1/3", "2/3", 0.75], ["Sb", "4f", "1/3", "2/3", 0.627]], "relaxed_in": "r²SCAN+rVV10", "starting_structure": "a calculated one from the Alexandria database"}, "values": {"mean_charges_e": {"Cs": 0.65, "Li": 0.84, "Sb": -2.05}, "mean_basin_volumes_Å3": {"Cs": 45.7, "Li": 5.0, "Sb": 76.2}}, "ground_state": {"method": "r²SCAN+rVV10", "program": "our DFT code", "energy_above_hull_meV_per_atom": 31, "magnetic_order": "none"}, "notes_on_the_results": {"notes": ["The basins leave out 3% of the cell, where the density is under 0.001 electrons per bohr³."]}, "run_times": {"this_property": ["Our DFT code, r²SCAN+rVV10 single point with Bader charges (16 atoms, 72 k-points): 87 s on 4 vCPUs (Intel Xeon)."]}}